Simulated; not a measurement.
{"subject": "Diffusion of one F adatom on monolayer MoTe₂", "series": ["Adatoms on monolayer MoTe₂, in which the adatom changes", "F adatoms on free-standing monolayers, in which the monolayer changes"], "substrate": "The cell has Mo₁₆Te₃₂ and one adatom, in 14.16 × 14.16 Å at 60°, and is 19.1 Å high. The sheet is free-standing, with no atom held, and its unstrained r²SCAN+rVV10 lattice constant is 3.540 Å. The clean slab was relaxed in each semilocal method, also from one random shake, which found nothing lower by over 0.02 eV.", "method": {"r²SCAN+rVV10": "Plane-wave PAW in the DFT code, with a cutoff of 570 eV (the middle of a smooth one), 2 × 2 k-points centred on Γ, Gaussian smearing of 0.01 eV extrapolated to zero, and a dipole correction. Spin is collinear, with a free moment. Each site and saddle is converged to 0.03 eV/Å on DFT's own forces, and each saddle's DFT curvature along its path is negative or nearly zero, unless a doubt says otherwise. Forces had an SCF tolerance of 1e-6 eV an atom, which is looser than the default. Each energy had the default, and the program's search for lower electronic states.", "rev-vdW-DF2": "Converged in the same way at its own lattice constant (-0.0%), with a cutoff of 510 eV. r²SCAN+rVV10's points didn't give its barriers, so it had a search of its own, from those paths.", "PBEsol": "Converged in the same way at its own lattice constant (-1.4%), with a cutoff of 510 eV. r²SCAN+rVV10's points didn't give its barriers, so it had a search of its own, from those paths.", "HSE06+D3(BJ)": "Single points on r²SCAN+rVV10's structures, at 510 eV, with the search for lower electronic states. D3 has its published weights, under which its coefficients can jump along a path, so the barriers are HSE06's without it. Only each route's highest saddle was repeated.", "search": "The learned potential PET-MAD-S v1.6.0, corrected to this case's 22 r²SCAN+rVV10 points, proposed the structures. From 8 unlike places it found 1 site and traced 2 paths between sites. Exchange with the surface's atoms isn't covered. Every energy here is DFT's, but which sites a saddle joins, and the stability of each point in other directions, rest on that corrected potential.", "left_out": "The energies have no zero-point or thermal part, and no spin–orbit coupling. The cell is neutral, and the surface has no defects but those named."}, "known_errors": ["Against 87 measured barriers on flat faces, mostly of metals, r²SCAN+rVV10's median error is 26% (0.08 eV), more often too high than too low, which misses our mark of 20%. Between cases that share an adatom or a substrate and differ by over 0.1 eV, it has the right order in 169 of 186 pairs, with a mean error of 47% of the mean difference. The measurements have errors too, and those of different laboratories sometimes differ severalfold. Only 9 of them aren't on metals (Ge(001), Si(001), TiO2(110), graphene), and there the median error is 31% (0.09 eV), or 26% in PBEsol.", "Against 26 measured adsorption energies of metal atoms, nearly all on metals, r²SCAN+rVV10's median error is 26% (0.53 eV; always guessing the measured median gives 15%), and it binds too strongly in 21. That misses our mark of 10%.", "A harder search from other starts, begun on another potential, was made for 10 random cases of this sort. It changed 1 of 8 barriers by over 0.03 eV (+0.03 eV), and 1 more had a value in only one of the searches. Rearranged structures are only met by chance, and it met one over 0.1 eV below the usual search's lowest in none of those cases. In one its lowest site was 0.4 eV (15%) higher.", "In 5 random cases on sheets, a wider cell changed barriers by a mean of 0.01 eV (2% of their mean size) and at most 0.02 eV, and adsorption energies by a mean of 0.03 eV (1% of their mean size) and at most 0.08 eV. In 1 case the larger cell gave no barrier."], "meanings": "An adsorption energy is from the clean slab and the free atom, and is negative where the atom binds. A barrier for hopping is the highest saddle on the lowest route that was found from the adatom's lowest site to a copy of it, less that site's energy. A structure counts as rearranged, and not as a site, if an atom of the slab has left its place, or if the adatom lies over 2 Å below where it would touch the slab from above (by covalent radii).", "doubts": ["Some of these results are doubtful; see the notes after them."], "energies_eV": {"barrier for hopping, in the easiest direction": {"r²SCAN+rVV10": 0.199, "rev-vdW-DF2": 0.12, "PBEsol": 0.145, "HSE06": 0.329}, "adsorption energy": {"r²SCAN+rVV10": -2.233, "rev-vdW-DF2": -2.536, "PBEsol": -2.683, "HSE06+D3(BJ)": -2.004}}, "agreement_between_methods": ["The barrier for hopping spans 0.209 eV among these 4 methods, or 105% of their mean size.", "The adsorption energy spans 0.679 eV among these 4 methods, or 29% of their mean size.", "They agree on the sign of each energy that more than one of them gives."], "rates_per_second": {"about": "At 25, 100, 250 and 400 °C, for crossing one copy of that saddle from the site that its barrier counts from, by transition-state theory with no tunnelling or recrossing. Every method takes r²SCAN+rVV10's prefactors, which treat the adatom alone, on a held slab, as a quantum harmonic oscillator. The prefactors haven't been checked against measurements, and an error of 0.1 eV in a barrier changes a rate 49-fold at 25 °C and 5.6-fold at 400 °C.", "hopping, in the easiest direction": {"prefactor": "8.9e12, 8.6e12, 8.4e12, 8.3e12 (from vibrations of 3.3, 3.9 and 10.3 THz at the site, and 2.5 and 6.6 THz across the saddle)", "note": "The barrier is under 3 kT from 250 °C in rev-vdW-DF2, and from 400 °C in PBEsol. The motion is then no longer by separate hops, and the rate is only a scale.", "r²SCAN+rVV10": "3.8e9, 1.8e10, 1.0e11, 2.7e11", "rev-vdW-DF2": "8.3e10, 2.1e11, 5.8e11, 1.0e12", "PBEsol": "3.1e10, 9.4e10, 3.3e11, 6.8e11", "HSE06": "2.4e7, 3.1e8, 5.7e9, 2.8e10", "fastest_over_slowest": "3.4e3, 6.6e2, 1.0e2, 37"}}, "routes_in_r²SCAN+rVV10": {"barrier for hopping, in the easiest direction": "Routes of this height span the whole plane. On the corrected potential one of them has 2 moves, of 1.2 and 2.4 Å, and advances by (-3.5, 0.0) Å."}, "sites_and_saddles_in_r²SCAN+rVV10": {"lowest site": {"place": "0.7 Å from a hexagon's centre", "nearest_neighbours_A": "1 Te at 2.07", "height_over_the_clean_slab's_outermost_atom_A": 1.66, "most_displaced_atom_of_the_slab": "Te, by 0.08 Å", "adatom's_Bader_charge_e": -0.71, "adatom's_Hirshfeld_moment_muB": 0.13, "cell's_moment_muB": 1.0, "highest_filled_and_lowest_empty_level_at_the_sampled_k_points_from_the_vacuum_eV": {"r²SCAN+rVV10": [-5.39, -4.87], "HSE06+D3(BJ)": [-5.55, -4.64]}, "atoms_around_the_adatom_A": "F 0.00 0.00 0.00; Te -1.15 -0.67 -1.59; Te 0.59 2.41 -1.65; Te 2.39 -0.69 -1.65; Mo -1.19 1.34 -3.41; Mo 0.57 -1.70 -3.41; Te -2.97 2.37 -1.63; Te 0.57 -3.77 -1.63"}, "saddle of the hop": {"energy_over_the_lowest_site_eV": 0.199, "place": "a hexagon's centre", "nearest_neighbours_A": "2 Te at 2.54, 1 Te at 2.59", "height_over_the_clean_slab's_outermost_atom_A": 1.55, "most_displaced_atom_of_the_slab": "Te, by 0.04 Å", "adatom's_Bader_charge_e": -0.76, "adatom's_Hirshfeld_moment_muB": 0.01, "cell's_moment_muB": 0.5, "highest_filled_and_lowest_empty_level_at_the_sampled_k_points_from_the_vacuum_eV": {"HSE06+D3(BJ)": [-5.66, -5.45]}, "adatom's_rough_share_of_the_motion_along_the_path": 0.87, "atoms_around_the_adatom_A": "F 0.00 0.00 0.00; Te 1.74 -1.04 -1.53; Te -0.03 2.03 -1.53; Te -1.81 -1.04 -1.53; Mo 1.74 1.01 -3.32; Mo -0.03 -2.07 -3.32; Mo -1.81 1.01 -3.32"}}, "in_the_other_searches": {"rev-vdW-DF2": {"lowest site": {"place": "0.6 Å from a hexagon's centre", "nearest_neighbours_A": "1 Te at 2.15", "size_of_the_adatom's_moment_muB": 0.1}, "saddle of the easiest hop": {"place": "a bond's middle", "nearest_neighbours_A": "1 Te at 2.13", "size_of_the_adatom's_moment_muB": 0.2}}, "PBEsol": {"lowest site": {"place": "0.5 Å from a hexagon's centre", "nearest_neighbours_A": "1 Te at 2.14", "size_of_the_adatom's_moment_muB": 0.09}, "saddle of the easiest hop": {"place": "a bond's middle", "nearest_neighbours_A": "1 Te at 2.10", "size_of_the_adatom's_moment_muB": 0.2}}}, "clean_surface": {"band_edges_on_a_Γ_centred_3x3_mesh_from_the_vacuum_eV": {"r²SCAN+rVV10": [-5.07, -3.9], "HSE06+D3(BJ)": [-5.21, -3.7]}, "the_same_at_the_k_points_of_the_adatom's_runs,_which_can_miss_the_edges": {"r²SCAN+rVV10": [-5.17, -3.78], "HSE06+D3(BJ)": [-5.31, -3.57]}}, "free_atom": {"moment_muB": {"r²SCAN+rVV10": 1.0, "rev-vdW-DF2": 1.0, "PBEsol": 1.0, "HSE06+D3(BJ)": 1.0}}, "notes_on_the_results": {"doubts": ["In r²SCAN+rVV10 the saddle of the hop has partly filled or nearly touching levels, so the energy and moment there may depend on the cell and the k-mesh, and no polaron was sought."]}, "run_times": ["r²SCAN+rVV10 scan of a sheet's lattice constant in the DFT code (3 atoms): 17 s on 8 vCPUs (AMD EPYC).", "r²SCAN+rVV10 relaxation of a clean slab (48 atoms): 219 s on 16 vCPUs (AMD EPYC).", "search for sites and paths on the learned potential PET-MAD-S v1.6.0 (49 atoms): 35 s on 8 vCPUs (Intel Xeon).", "r²SCAN+rVV10 single points that steer the search in the DFT code, 5 runs (49 atoms): 12 to 14 s each on one H100.", "search for sites and paths on the learned potential PET-MAD-S v1.6.0, corrected to the DFT points so far, 7 runs (49 atoms): 56 to 267 s each on 8 vCPUs (AMD EPYC, Intel Xeon).", "r²SCAN+rVV10 points that settle a minimum, and its search for lower states, in the DFT code (49 atoms): 43 s on one H100.", "r²SCAN+rVV10 points that settle a saddle, and its search for lower states, in the DFT code, 2 runs (49 atoms): 53 to 83 s each on one H100.", "r²SCAN+rVV10 single point of a clean slab, with the search for lower states, in the DFT code (48 atoms): 539 s on 16 vCPUs (Intel Xeon 6975P-C).", "r²SCAN+rVV10 states of a free atom in the DFT code (1 atoms): 36 s on 8 vCPUs (AMD EPYC).", "r²SCAN+rVV10 single point of a clean slab, for its band edges, in the DFT code (48 atoms): 10 s on 32 vCPUs (Intel Xeon).", "r²SCAN+rVV10 single points for the adatom's vibrations in the DFT code, 2 runs (49 atoms): 28 s each on one H100.", "rev-vdW-DF2 scan of a sheet's lattice constant in the DFT code (3 atoms): 22 s on 8 vCPUs (AMD EPYC).", "rev-vdW-DF2 relaxation of a clean slab, 2 runs (48 atoms): 20 to 241 s each on 16 vCPUs (Intel Xeon 6975P-C, Intel Xeon Platinum 8488C).", "rev-vdW-DF2 single point of a clean slab, with the search for lower states, in the DFT code (48 atoms): 197 s on 16 vCPUs (Intel Xeon Platinum 8488C).", "rev-vdW-DF2 states of a free atom in the DFT code (1 atoms): 24 s on 8 vCPUs (AMD EPYC).", "rev-vdW-DF2 points that settle a minimum, and its search for lower states, in the DFT code (49 atoms): 33 s on one H100.", "rev-vdW-DF2 points that settle a saddle, and its search for lower states, in the DFT code, 2 runs (49 atoms): 39 to 48 s each on one H100.", "rev-vdW-DF2 single points that steer the search in the DFT code, 2 runs (49 atoms): 12 to 14 s each on one H100.", "PBEsol scan of a sheet's lattice constant in the DFT code (3 atoms): 17 s on 8 vCPUs (AMD EPYC).", "PBEsol relaxation of a clean slab, 2 runs (48 atoms): 15 to 191 s each on 16 vCPUs (AMD EPYC, Intel Xeon).", "PBEsol single point of a clean slab, with the search for lower states, in the DFT code (48 atoms): 160 s on 16 vCPUs (AMD EPYC 9755).", "PBEsol states of a free atom in the DFT code (1 atoms): 11 s on 8 vCPUs (AMD EPYC).", "PBEsol points that settle a minimum, and its search for lower states, in the DFT code (49 atoms): 29 s on one H100.", "PBEsol points that settle a saddle, and its search for lower states, in the DFT code, 2 runs (49 atoms): 34 to 44 s each on one H100.", "PBEsol single points that steer the search in the DFT code, 2 runs (49 atoms): 11 to 15 s each on one H100.", "HSE06+D3(BJ) single point of a clean slab, with the search for lower states, in the DFT code (48 atoms): 64 s on one H100.", "HSE06+D3(BJ) states of a free atom in the DFT code (1 atoms): 23 s on 8 vCPUs (AMD EPYC).", "HSE06+D3(BJ) single point of a clean slab, for its band edges, in the DFT code (48 atoms): 9 s on one H100.", "HSE06+D3(BJ) single points, with the search for lower states, in the DFT code (49 atoms): 165 s on one H100."]}